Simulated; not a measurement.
{"formula": "Mn3Ni", "space_group": "P6_3/mmc", "property": "magnetic ordering temperature, exchange couplings and magnons", "method": {"name": "r²SCAN linear response, with a classical Monte Carlo", "program": "The DFT code and UppASD 6.0.2"}, "notes": ["The spins are turned slightly, with all the electrons free to relax, and the energy is mapped on E = −Σ J e·e over pairs of unit vectors, so a positive J favours parallel spins.", "The model leaves out anisotropy, which can hold a collinear order against a small gain.", "The Curie–Weiss temperature is much rougher than an ordering temperature, and can have the wrong sign where couplings compete.", "A coupling's neighbours are the number of such pairs that an atom of its first site has, on average.", "The remaining notes are on the crystal's structure and ground state.", "r²SCAN can give a metal moments that are too large, or that the real one lacks, and can choose the wrong order.", "r²SCAN's large moments on Mn made several metals' volumes over 5% too large in our tests."], "caution": "Some of these results are doubtful; see the notes after them.", "structure": {"cell": {"a": 5.273, "c": 4.309}, "sites": [["Mn", "6h", 0.8291, 0.6582, 0.25], ["Ni", "2c", "1/3", "2/3", 0.25]], "relaxed_in": "r²SCAN", "starting_structure": "a calculated one from the Open Quantum Materials Database"}, "values": {"curie_temperature_K": null, "mean_field_temperature_K": null, "curie_weiss_temperature_K": -1130, "model_keeps_the_order": false, "magnon_bandwidth_meV": null, "mean_spins_with_what_they_induce_μB": {"Mn": 3.76}, "chief_couplings": [{"pair": "Mn–Mn", "distance_Å": 2.57, "neighbours": 1.33, "spins": "opposed", "J_meV": -38.8}, {"pair": "Mn–Mn", "distance_Å": 2.57, "neighbours": 0.667, "spins": "parallel", "J_meV": -16.4}, {"pair": "Mn–Mn", "distance_Å": 2.66, "neighbours": 2.67, "spins": "opposed", "J_meV": -51.4}, {"pair": "Mn–Mn", "distance_Å": 2.66, "neighbours": 1.33, "spins": "parallel", "J_meV": -34.0}, {"pair": "Mn–Mn", "distance_Å": 2.7, "neighbours": 1.33, "spins": "opposed", "J_meV": -29.1}, {"pair": "Mn–Mn", "distance_Å": 2.7, "neighbours": 0.667, "spins": "parallel", "J_meV": -9.9}, {"pair": "Mn–Mn", "distance_Å": 3.7, "neighbours": 2.67, "spins": "parallel", "J_meV": 20.9}, {"pair": "Mn–Mn", "distance_Å": 3.7, "neighbours": 1.33, "spins": "parallel", "J_meV": 10.2}, {"pair": "Mn–Mn", "distance_Å": 3.79, "neighbours": 0.667, "spins": "parallel", "J_meV": 16.6}, {"pair": "Mn–Mn", "distance_Å": 3.79, "neighbours": 1.33, "spins": "parallel", "J_meV": 11.5}, {"pair": "Mn–Mn", "distance_Å": 4.54, "neighbours": 2.67, "spins": "opposed", "J_meV": -8.0}, {"pair": "Mn–Mn", "distance_Å": 4.54, "neighbours": 5.33, "spins": "half opposed", "J_meV": -5.0}, {"pair": "Mn–Mn", "distance_Å": 5.27, "neighbours": 6, "spins": "parallel", "J_meV": {"from": -13.8, "to": 0.4}}]}, "ground_state": {"method": "r²SCAN", "program": "dft", "energy_above_hull_meV_per_atom": 22, "magnetic_order": "ferrimagnetic"}, "notes_on_the_results": {"notes": ["In this calculation it is a metal. The moment on Ni (0.32 μB) counts as induced, and not as a spin. Induced moments are by Hirshfeld's partitioning.", "All of one atom's couplings add up to: Mn +290 meV. In such a sum each counts as positive where it favours this order. The model fades them out between 12 and 24 Å, and each sum is of the faded ones, though the chief couplings are given whole. Pairs that the crystal's symmetry relates have different couplings in this order, which no Heisenberg model on a rigid lattice would give. One cause may be that the order strains the cell, so that the pairs' lengths differ from those listed by up to 0.13 Å. The couplings are therefore averaged, and then add up to: Mn +207 meV. In the model, parallel spins lie 250 meV per spin above this order, with the structure held.", "Cooled in UppASD, the model ends in a spiral or canted state, 31 meV per spin below this order. That gain is 23.2% of the cooled state's energy. In that state the Mn–Mn pairs at 2.66 Å that are parallel in this order have a mean cosine of −0.50, and the Mn–Mn pairs at 2.66 Å that are opposed in this order have a mean cosine of −0.50. That is for the averaged couplings. With those that were calculated, a small turn lowers this order's energy.", "In a classical Monte Carlo (UppASD) the cooled state orders at 693 K, against 1040 K in mean field. Since that state isn't the collinear order that was calculated, neither of its temperatures is given as a value. Couplings from small turns may not hold so far from the calculated order, so they suggest only that turning some spins would lower it. In a ferrimagnet the Curie–Weiss temperature describes only the susceptibility far above the transition, and says little about the transition itself.", "The response is on a k-mesh of 1,000 points, with a smearing of 0.1 eV.", "A metal's distant couplings converge slowly. In our test on 142 metals of up to 16 atoms, by the force theorem, a k-mesh 1.5 times as fine, with the couplings faded out by 36 Å, changed the mean-field temperature by a median 1%. It changed those stiffnesses and magnon speeds that we would give as values by a median 3%, and one in ten by over 14%, and it reversed the order's stability against small turns in 9 of the metals.", "The remaining notes are on the crystal's structure and ground state.", "Another structure of this formula, one built by analogy with a form of Mn₃Fe, in space group P4/mmm, lies 15 meV per atom below the crystal.", "A non-collinear magnetic order, of which none was calculated, is likely to be lower.", "In its magnetic order, a distortion strains the crystal by up to 0.7% and shifts atoms by up to 0.07 Å, which is averaged out in the structure that is given."]}, "run_times": {"this_property": ["r²SCAN single point (8 atoms, 175 k-points, spin-polarised, light settings): 10 s on 4 vCPUs (AMD EPYC).", "r²SCAN single point with exchange couplings (8 atoms, 1,000 k-points, spin-polarised): 12 min on 8 vCPUs (Intel Xeon).", "UppASD, classical Heisenberg Monte Carlo temperature scan with the model's ground state (6 spins and 10,040 couplings per cell, supercells of some thousands of spins): 16 min on 4 vCPUs (AMD EPYC).", "Together these used 2.7 vCPU-hours."]}}